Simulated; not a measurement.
{"formula": "Y4CoRh3", "space_group": "P4/mmm", "property": "orbital make-up of the electronic states", "method": {"name": "r²SCAN, with Löwdin's projections of the states", "program": "our DFT code", "known_error": "In our tests on 61 crystals, our DFT code and VASP agreed within 0.05 eV on a centre and 1 point on a share nine times in ten, but another choice of orbitals often changes a share by 10 to 60% of itself, and typically moves a centre by 0.1 eV, or by 0.3 for an early metal's d and 0.7 for a metal's p."}, "notes": ["Our DFT code projects the states on free atoms' orbitals, made orthogonal by Löwdin's method, and our own script averages over energy, so counts and shares are approximate.", "A shell's centre is the mean energy of the middle 80% of its filled states, over all its element's atoms, and its marks are the means around their 10% and 90% points. Its count includes its share of the bonds, so a formally empty shell has one too.", "Energies are from the Fermi level, and states are counted down to −12 eV, or −17 for Y 4d. A shell may have gaps between its marks, so its centre is a mean and needn't be a level. Weight in a distant band can pull a mark far out, and the centre too.", "Densities of states are of both spins, and are converged to about 5%, except beside narrow peaks and in dips. Those at the Fermi level are averaged over about 0.1 eV, so beside a steep edge they take in its tail.", "The rest of the states lies in shells that aren't named, such as most elements' outer s, or in no orbital, as between the atoms. Most metals' empty p shells aren't projected on, so their neighbours' counts and shares take in part of that weight.", "The d shell of Y is wide enough to take in part of the neighbours' states, so its weight in the filled states and at the Fermi level can be too high.", "The remaining notes are on the crystal's structure and ground state.", "r²SCAN puts the magnetic metals Cr, Fe and Co too low in energy beside many of their compounds, so one that has been made can seem unstable, most of all where that element is among its competing phases.", "r²SCAN can give a metal moments that are too large, or that the real one lacks, and can choose the wrong order."], "structure": {"cell": {"a": 3.409, "c": 13.671}, "sites": [["Y", "2g", 0, 0, 0.1236], ["Y", "2g", 0, 0, 0.3742], ["Co", "1c", 0.5, 0.5, 0], ["Rh", "1d", 0.5, 0.5, 0.5], ["Rh", "2h", 0.5, 0.5, 0.25]], "relaxed_in": "r²SCAN", "starting_structure": "a calculated one from the Alexandria database"}, "values": {"filled_shells": {"Y 4d": {"electrons_per_atom": 2.1, "centre_eV": -2.29, "lower_mark_eV": -3.7, "upper_mark_eV": -0.6}, "Co 3d": {"electrons_per_atom": 7.8, "centre_eV": -1.79, "lower_mark_eV": -3.0, "upper_mark_eV": -0.9}, "Rh 4d": {"electrons_per_atom": 8.4, "centre_eV": -2.41, "lower_mark_eV": -3.4, "upper_mark_eV": -1.4}}, "states_at_the_fermi_level_per_eV_per_atom": 0.36, "mean_states_per_eV_per_atom_in_ranges_from_the_fermi_level": {"−1.5 to 0 eV": 0.75, "−0.3 to 0 eV": 0.37, "0 to 0.3 eV": 0.36, "0 to 1.5 eV": 0.59}, "shares_at_the_fermi_level_percent": {"Y 4d": 41, "Rh 4d": 30, "Co 3d": 6, "the rest": 23}, "states_at_the_fermi_level_per_eV_per_atom_of_its_element": {"Y 4d": 0.3, "Co 3d": 0.17, "Rh 4d": 0.29}}, "ground_state": {"method": "r²SCAN", "program": "our DFT code", "energy_above_hull_meV_per_atom": 22, "magnetic_order": "ferromagnetic"}, "notes_on_the_results": {"notes": ["Within 1.5 eV of the Fermi level the density of states, per eV and atom and averaged over about 0.1 eV, is highest (1.34) at −1.05 eV. Within 1.5 eV of the Fermi level it is lowest (0.31) at +0.05 eV."]}, "run_times": {"this_property": ["Our DFT code, r²SCAN single point with density of states (8 atoms, 300 k-points, 1,805-point k-mesh for the density of states, spin-polarised): 32 s on 16 vCPUs (AMD EPYC)."]}}